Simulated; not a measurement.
{"material": "CoAl(110) on HfSi(210) (FeB structure)", "family": "metal films on silicides and a germanide", "design": {"metal": "CoAl(110)", "substrate": "HfSi(210)"}, "interface": "CoAl(110) on HfSi(210) (FeB structure)", "metal_structure": "caesium chloride", "model": "A clean film on a clean face, at 0 K. It is strained to a common cell with at least six of its atoms to a layer, and never to a smaller one or a multiple of that, even where the two lattices match, so it usually meets the face at many different sites. The work of adhesion is the work to part them, or twice the metal's surface energy if that is less. The contact angle follows from it by the Young–Dupré equation.", "method": "r²SCAN+rVV10 with PAW at 450 eV, in the DFT code. The learned potential PET-MAD searched for the face's reconstruction and the film's placing, and DFT relaxed the lowest that it found, with the ceramic's lower half held and the film's outer layers rigid. There is no dipole correction. Each material's crystal and surface energy, and an insulator's band edges, were calculated once beforehand, and aren't among this design's timed runs.", "check_against_measurements": {"summary": "No measurement of wetting was found for these crystals, so the values are unchecked. On insulating oxides and halides, the same method's changes were 0.73 J/m² off, against 0.84 for predicting none.", "properties": {}}, "known_limit": "The work to part is the strained film's, while the metal's surface energy is the unstrained one. The contact angle, the cap on the work of adhesion and any interface energy therefore mix the two, and may be biased where the strain changes the film's area by over 5%, as it does in this cell. The size of that bias wasn't calculated.", "warnings": ["The film is perfectly ordered, and none of its elements is let gather at a face. Its contact angle is only formal."], "work_of_adhesion_J_per_m2": 3.22, "work_to_part_J_per_m2": 3.22, "work_to_part_before_sides_relax_J_per_m2": 3.78, "work_to_part_by_PET_MAD_J_per_m2": 2.96, "given_back_as_sides_relax_J_per_m2": {"film": 0.42, "ceramic": 0.14}, "contact_angle_degrees": 78, "metal_surface_energy_J_per_m2": 2.67, "ceramic_surface_energy_mean_of_both_faces_J_per_m2": 1.83, "first_layer_above_highest_ceramic_atom_angstrom": 1.82, "first_layer_to_nearest_ceramic_atom": {"Al–Si": {"least_angstrom": 2.4, "mean_angstrom": 2.81, "film_atoms": 9, "film_atoms_near_the_least": 4, "near_means_within_angstrom": 0.35}, "Al–Hf": {"least_angstrom": 2.62, "mean_angstrom": 2.9, "film_atoms": 9, "film_atoms_near_the_least": 8, "near_means_within_angstrom": 0.35}, "Co–Si": {"least_angstrom": 2.24, "mean_angstrom": 2.43, "film_atoms": 9, "film_atoms_near_the_least": 8, "near_means_within_angstrom": 0.35}, "Co–Hf": {"least_angstrom": 2.47, "mean_angstrom": 2.83, "film_atoms": 9, "film_atoms_near_the_least": 3, "near_means_within_angstrom": 0.35}}, "in_the_top_angstrom_of_a_cell_of_the_bare_face": "4 Si and 4 Hf", "area_angstrom2": 106.2, "film_principal_strains": [0.0686, -0.0169], "angle_as_laid_between_film_shortest_in_plane_bond_and_face_shortest_repeat_degrees": 0.0, "k_mesh": [5, 2, 1], "crystals": ["HfSi is indexed in Pnma, with a = 6.851 Å, b = 3.763 Å, c = 5.215 Å, as DFT relaxed it. It started from the Crystallography Open Database's entry 1538648, which PET-MAD relaxed first.", "CoAl is indexed in Pm-3m, with a = 2.818 Å, as DFT relaxed it. It started from the Materials Project's entry mp-284, which PET-MAD relaxed first."], "structure_relaxed_by_PET_MAD": {"cell_angstrom": [[0.0, 5.215, 0.0], [-20.356, 0.0, 0.0], [0.0, 0.0, 27.501]], "elements": ["Si", "Si", "Si", "Si", "Hf", "Hf", "Hf", "Hf", "Hf", "Hf", "Hf", "Hf", "Si", "Si", "Si", "Si", "Si", "Si", "Si", "Si", "Hf", "Hf", "Hf", "Hf", "Hf", "Hf", "Hf", "Hf", "Si", "Si", "Si", "Si", "Si", "Si", "Si", "Si", "Hf", "Hf", "Hf", "Hf", "Hf", "Hf", "Hf", "Hf", "Si", "Si", "Si", "Si", "Si", "Si", "Si", "Si", "Hf", "Hf", "Hf", "Hf", "Hf", "Hf", "Hf", "Hf", "Si", "Si", "Si", "Si", "Al", "Al", "Al", "Al", "Al", "Al", "Al", "Al", "Al", "Co", "Co", "Co", "Co", "Co", "Co", "Co", "Co", "Co", "Al", "Al", "Al", "Al", "Al", "Al", "Al", "Al", "Al", "Co", "Co", "Co", "Co", "Co", "Co", "Co", "Co", "Co", "Al", "Al", "Al", "Al", "Al", "Al", "Al", "Al", "Al", "Co", "Co", "Co", "Co", "Co", "Co", "Co", "Co", "Co", "Al", "Al", "Al", "Al", "Al", "Al", "Al", "Al", "Al", "Co", "Co", "Co", "Co", "Co", "Co", "Co", "Co", "Co"], "positions_angstrom": [[-3.288, 1.847, 5.501], [-13.466, 1.847, 5.501], [-8.377, 0.76, 5.5], [-18.555, 0.76, 5.5], [-0.654, 1.968, 5.914], [-10.832, 1.968, 5.914], [-5.743, 0.638, 5.914], [-15.921, 0.638, 5.914], [-2.696, 4.55, 6.354], [-12.874, 4.55, 6.354], [-7.785, 3.272, 6.354], [-17.963, 3.272, 6.354], [-5.093, 3.299, 6.201], [-15.271, 3.299, 6.201], [-10.182, 4.522, 6.202], [-0.004, 4.522, 6.202], [-6.068, 1.926, 8.158], [-16.246, 1.926, 8.158], [-0.979, 0.681, 8.158], [-11.157, 0.681, 8.158], [-8.472, 0.647, 8.307], [-18.65, 0.647, 8.307], [-3.383, 1.96, 8.307], [-13.561, 1.96, 8.307], [-5.453, 4.559, 8.819], [-15.63, 4.559, 8.819], [-0.364, 3.264, 8.819], [-10.542, 3.264, 8.819], [-7.851, 3.334, 8.979], [-18.029, 3.334, 8.979], [-2.762, 4.489, 8.979], [-12.94, 4.489, 8.979], [-8.788, 1.861, 10.649], [-18.958, 1.902, 10.693], [-3.706, 0.774, 10.672], [-13.862, 0.702, 10.691], [-1.022, 0.688, 10.902], [-11.176, 0.58, 10.815], [-6.114, 1.994, 10.888], [-16.258, 1.965, 10.84], [-8.153, 4.562, 11.383], [-18.312, 4.584, 11.393], [-3.065, 3.33, 11.418], [-13.223, 3.212, 11.42], [-0.361, 3.315, 11.528], [-10.549, 3.225, 11.462], [-5.467, 4.603, 11.512], [-15.623, 4.53, 11.486], [-1.303, 2.061, 13.495], [-11.477, 1.779, 13.241], [-6.445, 0.728, 13.502], [-16.533, 0.691, 13.369], [-3.729, 0.86, 13.34], [-13.862, 0.51, 13.436], [-8.833, 1.894, 13.3], [-18.944, 1.983, 13.415], [-0.624, 4.717, 13.753], [-10.927, 4.427, 13.769], [-5.904, 3.282, 13.796], [-15.872, 3.257, 13.724], [-3.238, 3.617, 14.128], [-13.247, 3.064, 14.212], [-8.349, 4.509, 14.073], [-18.281, 4.515, 14.106], [-9.677, 2.593, 16.005], [-27.648, 4.147, 16.202], [-11.95, 0.876, 15.967], [-16.521, 2.408, 16.191], [-14.258, 4.372, 16.095], [-18.789, 0.746, 16.104], [-23.188, 2.26, 16.142], [-20.973, 4.133, 16.302], [-25.476, 0.667, 15.995], [-11.96, 3.529, 16.088], [-9.605, 5.203, 15.969], [-14.22, 1.776, 15.956], [-18.732, 3.314, 15.965], [-16.528, 5.094, 15.806], [-20.964, 1.58, 15.842], [-25.342, 3.287, 16.096], [-23.2, 4.969, 15.958], [-27.723, 1.607, 15.86], [-10.769, 4.298, 18.017], [-8.501, 0.787, 17.994], [-13.066, 2.515, 18.02], [-17.578, 4.23, 17.997], [-15.332, 0.761, 18.003], [-19.847, 2.442, 18.024], [-24.324, 4.213, 18.046], [-22.078, 0.711, 18.016], [-26.607, 2.431, 18.002], [-10.786, 1.665, 17.996], [-8.524, 3.366, 18.047], [-13.062, 5.153, 18.025], [-17.605, 1.603, 18.059], [-15.327, 3.378, 18.048], [-19.815, 5.08, 18.091], [-24.349, 1.555, 18.06], [-22.109, 3.286, 18.088], [-26.583, 5.085, 18.049], [-9.655, 2.48, 20.009], [-27.749, 4.218, 20.009], [-11.917, 0.741, 20.009], [-16.44, 2.48, 20.009], [-14.178, 4.218, 20.009], [-18.702, 0.741, 20.009], [-23.226, 2.48, 20.009], [-20.964, 4.218, 20.009], [-25.487, 0.741, 20.009], [-11.917, 3.349, 20.009], [-9.655, 5.087, 20.009], [-14.179, 1.61, 20.009], [-18.702, 3.349, 20.009], [-16.44, 5.087, 20.009], [-20.964, 1.61, 20.009], [-25.487, 3.349, 20.009], [-23.226, 5.087, 20.009], [-27.749, 1.61, 20.009], [-10.786, 4.218, 22.001], [-8.524, 0.741, 22.001], [-13.048, 2.48, 22.001], [-17.571, 4.218, 22.001], [-15.309, 0.741, 22.001], [-19.833, 2.48, 22.001], [-24.356, 4.218, 22.001], [-22.095, 0.741, 22.001], [-26.618, 2.48, 22.001], [-10.786, 1.61, 22.001], [-8.524, 3.349, 22.001], [-13.048, 5.087, 22.001], [-17.571, 1.61, 22.001], [-15.309, 3.349, 22.001], [-19.833, 5.087, 22.001], [-24.356, 1.61, 22.001], [-22.095, 3.349, 22.001], [-26.618, 5.087, 22.001]]}, "structure_relaxed_by_DFT": {"cell_angstrom": [[0.0, 5.215, 0.0], [-20.356, 0.0, 0.0], [0.0, 0.0, 27.501]], "elements": ["Si", "Si", "Si", "Si", "Hf", "Hf", "Hf", "Hf", "Hf", "Hf", "Hf", "Hf", "Si", "Si", "Si", "Si", "Si", "Si", "Si", "Si", "Hf", "Hf", "Hf", "Hf", "Hf", "Hf", "Hf", "Hf", "Si", "Si", "Si", "Si", "Si", "Si", "Si", "Si", "Hf", "Hf", "Hf", "Hf", "Hf", "Hf", "Hf", "Hf", "Si", "Si", "Si", "Si", "Si", "Si", "Si", "Si", "Hf", "Hf", "Hf", "Hf", "Hf", "Hf", "Hf", "Hf", "Si", "Si", "Si", "Si", "Al", "Al", "Al", "Al", "Al", "Al", "Al", "Al", "Al", "Co", "Co", "Co", "Co", "Co", "Co", "Co", "Co", "Co", "Al", "Al", "Al", "Al", "Al", "Al", "Al", "Al", "Al", "Co", "Co", "Co", "Co", "Co", "Co", "Co", "Co", "Co", "Al", "Al", "Al", "Al", "Al", "Al", "Al", "Al", "Al", "Co", "Co", "Co", "Co", "Co", "Co", "Co", "Co", "Co", "Al", "Al", "Al", "Al", "Al", "Al", "Al", "Al", "Al", "Co", "Co", "Co", "Co", "Co", "Co", "Co", "Co", "Co"], "positions_angstrom": [[-3.288, 1.847, 5.501], [-13.466, 1.847, 5.501], [-8.377, 0.76, 5.5], [-18.555, 0.76, 5.5], [-0.654, 1.968, 5.914], [-10.832, 1.968, 5.914], [-5.743, 0.638, 5.914], [-15.921, 0.638, 5.914], [-2.696, 4.55, 6.354], [-12.874, 4.55, 6.354], [-7.785, 3.272, 6.354], [-17.963, 3.272, 6.354], [-5.093, 3.299, 6.201], [-15.271, 3.299, 6.201], [-10.182, 4.522, 6.202], [-0.004, 4.522, 6.202], [-6.068, 1.926, 8.158], [-16.246, 1.926, 8.158], [-0.979, 0.681, 8.158], [-11.157, 0.681, 8.158], [-8.472, 0.647, 8.307], [-18.65, 0.647, 8.307], [-3.383, 1.96, 8.307], [-13.561, 1.96, 8.307], [-5.453, 4.559, 8.819], [-15.63, 4.559, 8.819], [-0.364, 3.264, 8.819], [-10.542, 3.264, 8.819], [-7.851, 3.334, 8.979], [-18.029, 3.334, 8.979], [-2.762, 4.489, 8.979], [-12.94, 4.489, 8.979], [-8.828, 1.846, 10.647], [-19.0, 1.887, 10.693], [-3.754, 0.79, 10.666], [-13.899, 0.697, 10.699], [-1.071, 0.706, 10.924], [-11.219, 0.59, 10.826], [-6.164, 1.986, 10.883], [-16.305, 1.936, 10.858], [-8.224, 4.552, 11.364], [-18.364, 4.568, 11.378], [-3.142, 3.338, 11.408], [-13.273, 3.203, 11.392], [-0.429, 3.332, 11.514], [-10.603, 3.227, 11.454], [-5.537, 4.594, 11.5], [-15.675, 4.495, 11.474], [-1.415, 2.065, 13.5], [-11.553, 1.76, 13.234], [-6.512, 0.716, 13.475], [-16.618, 0.687, 13.347], [-3.816, 0.858, 13.304], [-13.948, 0.5, 13.44], [-8.914, 1.862, 13.294], [-19.049, 1.977, 13.392], [-0.702, 4.725, 13.722], [-10.989, 4.41, 13.754], [-5.957, 3.266, 13.769], [-15.946, 3.248, 13.709], [-3.308, 3.645, 14.133], [-13.319, 3.07, 14.184], [-8.41, 4.47, 14.062], [-18.359, 4.495, 14.082], [-9.702, 2.614, 15.968], [-27.659, 4.13, 16.164], [-11.969, 0.882, 15.934], [-16.514, 2.45, 16.194], [-14.292, 4.382, 16.065], [-18.784, 0.764, 16.08], [-23.174, 2.241, 16.094], [-20.961, 4.148, 16.274], [-25.489, 0.663, 15.948], [-12.0, 3.539, 16.046], [-9.612, 5.226, 15.924], [-14.238, 1.788, 15.958], [-18.728, 3.323, 15.961], [-16.539, 5.149, 15.757], [-20.946, 1.594, 15.804], [-25.33, 3.273, 16.034], [-23.196, 4.971, 15.972], [-27.752, 1.6, 15.864], [-10.782, 4.302, 17.97], [-8.513, 0.781, 17.959], [-13.069, 2.528, 17.992], [-17.575, 4.247, 17.966], [-15.339, 0.771, 17.98], [-19.848, 2.45, 18.0], [-24.33, 4.199, 18.012], [-22.072, 0.71, 17.994], [-26.607, 2.423, 17.965], [-10.797, 1.671, 17.958], [-8.532, 3.363, 18.007], [-13.075, 5.172, 17.99], [-17.61, 1.607, 18.024], [-15.328, 3.392, 18.025], [-19.813, 5.085, 18.054], [-24.345, 1.536, 18.01], [-22.111, 3.28, 18.038], [-26.585, 5.08, 18.001], [-9.656, 2.481, 19.969], [-27.75, 4.219, 19.969], [-11.918, 0.742, 19.969], [-16.442, 2.481, 19.969], [-14.18, 4.219, 19.969], [-18.703, 0.742, 19.969], [-23.227, 2.481, 19.969], [-20.965, 4.219, 19.969], [-25.489, 0.742, 19.969], [-11.918, 3.35, 19.969], [-9.656, 5.088, 19.969], [-14.18, 1.612, 19.969], [-18.703, 3.35, 19.969], [-16.442, 5.088, 19.969], [-20.965, 1.612, 19.969], [-25.489, 3.35, 19.969], [-23.227, 5.088, 19.969], [-27.75, 1.612, 19.969], [-10.787, 4.219, 21.961], [-8.525, 0.742, 21.961], [-13.049, 2.481, 21.961], [-17.572, 4.219, 21.961], [-15.311, 0.742, 21.961], [-19.834, 2.481, 21.961], [-24.358, 4.219, 21.961], [-22.096, 0.742, 21.961], [-26.62, 2.481, 21.961], [-10.787, 1.612, 21.961], [-8.525, 3.35, 21.961], [-13.049, 5.088, 21.961], [-17.572, 1.612, 21.961], [-15.311, 3.35, 21.961], [-19.834, 5.088, 21.961], [-24.358, 1.612, 21.961], [-22.096, 3.35, 21.961], [-26.62, 5.088, 21.961]]}, "run_times": ["search of a film's placings with PET-MAD (136 atoms): 87 s on 16 vCPUs (AMD EPYC).", "r²SCAN+rVV10 relaxation of a slab, 5 runs (64 to 136 atoms): 71 to 681 s each on 16 vCPUs (AMD EPYC, Intel Xeon)."]}